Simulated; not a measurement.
{"formula": "K3Na(SeO4)2", "space_group": "C2/c", "property": "effective masses", "method": {"name": "r²SCAN without spin–orbit coupling or phonons, as the bare bands' conductivity masses, averaged over each edge's carriers at 300 K", "program": "The DFT code and BoltzTraP2 26.3.1", "known_error": "We have no test on bands as narrow as its holes', whose masses depend strongly on the functional, and whose real carriers often hop as small polarons, while in our tests the electrons' masses of 12 semiconductors were 8% off HSE06's."}, "notes": ["A carrier's mass is the harmonic mean over directions.", "The distance to the next band is the least at one k-point, among the states within 0.1 eV of the edge.", "The remaining notes are on the crystal's structure and ground state.", "The gap in r²SCAN is typically 20 to 30% too narrow, by our tests."], "structure": {"cell": {"a": 10.098, "b": 5.859, "c": 15.001, "beta": 89.83}, "sites": [["K", "4e", 0, 0.0499, 0.25], ["K", "8f", 0.1714, 0.4793, 0.587], ["Na", "4a", 0, 0, 0], ["Se", "8f", 0.1633, 0.4853, 0.8636], ["O", "8f", 0.0837, 0.2452, 0.8845], ["O", "8f", 0.0853, 0.3046, 0.4158], ["O", "8f", 0.1708, 0.4567, 0.2574], ["O", "8f", 0.1865, 0.0327, 0.0933]], "relaxed_in": "r²SCAN", "starting_structure": "a measured one from the Crystallography Open Database"}, "values": {"electron_mass_mₑ": 0.58, "electron_masses_by_direction_mₑ": {"at 5° from the normal to the bc plane": 0.56, "along b": 0.57, "at 5° from c": 0.63}, "electron_density_of_states_mass_mₑ": 0.58, "effective_density_of_conduction_states_at_300_K_per_cm3": 1.1e+19, "conduction_bottom_at": "Γ", "distance_to_the_next_conduction_band_eV": 0.38, "hole_mass_mₑ": 14, "hole_masses_by_direction_mₑ": {"at 4° from the normal to the bc plane": 9.6, "along b": 16, "at 4° from c": 20}, "hole_density_of_states_mass_mₑ": 20, "effective_density_of_valence_states_at_300_K_per_cm3": 2.3e+21, "valence_top_at": "Γ", "distance_to_the_next_valence_band_eV": 0.0}, "ground_state": {"method": "r²SCAN", "program": "dft", "energy_above_hull_meV_per_atom": 0, "magnetic_order": "none"}, "notes_on_the_results": {"notes": ["Two bands meet at the valence top, to within 5 meV."]}, "run_times": {"this_property": ["r²SCAN single point with band energies, 6 runs (28 atoms, 24 k-points): from 12 s (bands at 39 k-points) to 74 s (bands at 320 k-points) on 16 vCPUs (AMD EPYC), summing to 4.0 min.", "BoltzTraP2, band interpolation and Boltzmann transport (28 atoms, 14 bands, 590 irreducible k-points): 18 s on 4 vCPUs (Intel Xeon).", "Together these used 65 vCPU-minutes."]}}